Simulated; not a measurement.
{"formula": "MgMnNi2", "space_group": "P4/mmm", "property": "magnetocrystalline anisotropy and orbital moments", "method": {"name": "r²SCAN with spin–orbit coupling, in the projected form, by second variation, summed by tetrahedra", "program": "dft", "known_error": "On 20 ferromagnetic metals in our tests, given their measured structures and orders, it had the measured easy direction for 16 and the anisotropy constant within a factor of two for 10, but another order can reverse its sign. r²SCAN has no unique form for spins that can tilt. On 60 random magnets with small cells, in the DFT code but with smearing, older PAW data and coarser k-meshes, the spin–orbit part in its multicollinear form, which we trust less, differed from the projected form's by a median of 21%, and had the other sign for 6. In the projected form, second variation came within 10% of self-consistent runs for 56 of the 58 of those that had both."}, "notes": ["The anisotropy is for 0 K, and includes the dipolar energy. We haven't tested the orbital moments against measurements.", "The remaining notes are on the crystal's structure and ground state.", "r²SCAN can give a metal moments that are too large, or that the real one lacks, and can choose the wrong order."], "values": {"anisotropy_constant_MJ_per_m3": -0.15, "anisotropy_energy_meV_per_magnetic_atom": -0.016, "easy_plane_at_right_angles_to": "c", "direction_is_clear_of_the_k_point_error": true, "field_that_turns_it_out_of_the_plane_T": 0.34, "spin_magnetisation_T": 1.12, "orbital_moments_μB": {"spins along c": {"Mn": 0.014, "Ni": 0.044}, "spins along a": {"Mn": 0.014, "Ni": 0.041}}}, "structure": {"cell": {"a": 2.958, "c": 5.963}, "sites": [["Mg", "1a", 0, 0, 0], ["Mn", "1b", 0, 0, 0.5], ["Ni", "2h", 0.5, 0.5, 0.2695]], "relaxed_in": "r²SCAN", "starting_structure": "a calculated one from the Alexandria database"}, "ground_state": {"method": "r²SCAN", "program": "dft", "energy_above_hull_meV_per_atom": 21, "magnetic_order": "ferromagnetic"}, "notes_on_the_results": {"notes": ["Spin–orbit coupling is added to the collinear state by second variation. In r²SCAN the spin moments within atomic spheres are Mg −0.04, Mn 3.65, Ni 0.79 μB. The magnetic atoms are taken to be those of Mn and Ni.", "The spins lie in the plane at right angles to c. Along c they cost 0.0164 meV per magnetic atom more, so K = −0.151 MJ/m³, to within about 0.010 from the k-points and how they are summed.", "In meV per magnetic atom, the energy along a less that along c is made of +0.023 from spin–orbit coupling in second variation with smearing, +0.001 from removing the smearing and −0.040 from the dipolar fields between the atoms (without a sample's shape). Half the change in each element's spin–orbit energy is Mg +0.000, Mn +0.008, Ni +0.014. That splits what two elements cause together equally between them, and would add up to the first part if second order were exact.", "Orbital moments are means over a site's atoms, projected on orthogonalised (Löwdin) atomic orbitals, in second variation, and positive where parallel to the atom's spin.", "As a magnet it has no easy axis, and so no magnetic hardness.", "The dipolar part is summed over the spin density of the run without spin–orbit coupling. It leaves out each atom's field on itself, taking an atom to be all the points that lie nearest to it.", "In its projected form, r²SCAN sees the spin density only along the direction that is being tested, so a tilt of the spins away from that direction has no exchange field.", "The finest k-mesh has 9,464 points. The directions' energies are summed on it by tetrahedra, which have no smearing but converge more slowly with the k-mesh. The density, the spin and orbital moments and the elements' shares have a Gaussian smearing of 0.1 eV. The PAW data and the cutoff, of 528 eV, are the defaults of the DFT code."]}, "run_times": {"this_property": ["r²SCAN single point (4 atoms, 1,183 k-points, spin-polarised): 10 s on 4 vCPUs (Intel Xeon).", "NumPy and SciPy, dipolar sum over the spin density: 1 s on 4 vCPUs (Intel Xeon).", "r²SCAN single point with force-theorem magnetic anisotropy, continued from the converged state (4 atoms, 1,183 k-points, 9,464-point k-mesh for the non-self-consistent bands, spin-polarised): 75 s on 4 vCPUs (Intel Xeon).", "Together these used 5.7 vCPU-minutes."]}}